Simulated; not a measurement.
{"formula": "SrBi2Nb2O9", "space_group": "Cmc2_1", "property": "point defect", "of": {"defect": "Sr on Bi's site"}, "method": {"name": "r²SCAN supercell at one k-point, searched from several starting structures in PBEsol, relaxed in VASP, given its energies by single points in our DFT code, corrected for its size, and set against HSE06's band edges", "program": "VASP 6.6.1 for the supercells' structures, with our DFT code for their energies, our DFT code for the band edges and the permittivity, and pydefect 0.10.1 for the correction", "known_error": "This sort of defect wasn't checked systematically, but donors' levels deeper than 0.1 eV were 0.4 eV from measured ones on average, and anion vacancies' 0.6 eV; formation energies were 0.5 eV off for Schottky and Frenkel pairs, nearly all in halides, and a like calculation of neutral oxygen vacancies was 0.8 eV off. All those tests but the oxygen vacancies' had VASP's energies for the supercells, and not our DFT code's. The cells weren't relaxed again in our DFT code, which would usually change the energies only slightly."}, "notes": ["Charges from +3 to −1 were calculated, in a supercell of 112 atoms whose images lie 11.2 Å apart. There, at one mean-value k-point, away from Γ, VASP relaxed 15 defect structures with PBEsol, and then, with r²SCAN, the best at each charge that the defect held. A relaxation stops, often at its first step in the second functional, once it is predicted to gain under 4 meV more in the first or 8 meV in the second, and that gain is counted. One that runs out of steps may have up to 50 meV left. The size correction (after Kumagai and Oba) uses a static permittivity of 49 to 185 by axis.", "This Sr has no valence electron left to give once the defect's charge is −1, so at +1 the further holes are on the host's atoms. Only the nearest neighbours are listed, so longer bonds may be left out. In such a compound of Bi and Nb, HSE06's gap may be too wide as well as too narrow, and the levels' depths err with it. The edges' error also passes into the formation energies of charged states, and of those with a shallow or localised carrier."], "caution": "Some of these results are doubtful; see the notes after them.", "values": {"host_band_gap_eV": 3.64, "stable_charges": null, "transition_levels": [{"charges": "+1/-1", "above_valence_band_eV": null, "below_conduction_band_eV": null}], "formation_energy_with_fermi_level_at_valence_band_top_eV": {"+1": null, "-1": 2.2}, "formation_energy_with_fermi_level_in_mid_gap_eV": 0.38, "growth_for_these_energies": {"favours_the_defect": "most", "chemical_potentials_from_elements_at_0_K_eV": {"Sr": -5.61, "Bi": -1.56}, "in_equilibrium_with": ["O₂ gas at 1000 K and 1 bar", "solid Bi₂O₃ from the Materials Project", "solid Sr₅Nb₄O₁₅ from the Materials Project"]}, "opposite_growth": {"chemical_potentials_from_elements_at_0_K_eV": {"Sr": -5.12, "Bi": 0.0}, "in_equilibrium_with": ["elemental Bi", "solid Bi₄Nb₂O₁₁ (structure by analogy)", "solid BiNbO₄ from the Materials Project"], "adds_to_formation_energy_eV": 1.07}}, "structure": {"cell": {"a": 24.981, "b": 5.573, "c": 5.591}, "sites": [["Sr", "4a", 0, 0.25, 0], ["Bi", "8b", 0.1998, 0.2188, 0.078], ["Nb", "8b", 0.0835, 0.2504, 0.4966], ["O", "4a", 0, 0.297, 0.4636], ["O", "8b", 0.0675, 0.0188, 0.7378], ["O", "8b", 0.0847, 0.4754, 0.1987], ["O", "8b", 0.1567, 0.1833, 0.4613], ["O", "8b", 0.2501, 0.479, 0.2829]], "relaxed_in": "r²SCAN", "starting_structure": "a calculated one from the Materials Project"}, "ground_state": {"method": "r²SCAN", "program": "our DFT code", "energy_above_hull_meV_per_atom": 0, "magnetic_order": "none"}, "notes_on_the_results": {"notes": ["Aligned by the mean electrostatic potential, HSE06's valence-band top lies 0.58 eV below r²SCAN's, and its conduction-band bottom 0.26 eV above r²SCAN's, whose gap is 2.80 eV with the supercell's settings. These values leave out spin–orbit coupling, which widens the ground state's gap by 0.02 eV. Unless it is said below, a deep level stays put while those edges move, so its depth changes by that edge's shift.", "The formation energies and levels are from single points in our DFT code with r²SCAN, at the same k-point, on the structures that VASP relaxed: the perfect cell's and the defect's at charges of +3, +2, +1, 0 and −1, and also as the trapped hole distorts it. The elements' energies are our DFT code's too, as the chemical potentials are. The structures, the spins, the orbitals that decide which states count and the relaxation that follows a capture are VASP's. So are r²SCAN's own gap and band edges above.", "At a charge of −1, it has 7 O at 2.48 to 2.83 Å, where Bi had 6 O at 2.16 to 2.67 Å, and lies 0.3 Å off the site. At a charge of +1, it has 7 O at 2.43 to 2.77 Å, where Bi had 6 O at 2.16 to 2.67 Å, and lies 0.7 Å off the site, and one O atom has moved 1.6 Å off its site, and two O have formed a bond of 1.48 Å.", "The following capture's numbers are only for information, and aren't settled, since one of its two states is never stable. At a charge of 0 the defect can capture an electron from the conduction-band bottom, which frees 3.16 eV. The atoms then move, by 3.5 amu^½ Å in mass-weighted distance, and give 0.81 eV to phonons, so the emission peaks at 2.35 eV. Of that relaxation, 0.28 eV is the correction for the cell's size, mostly for the ions' polarisation beyond it. The motion and its forces are only those within the cell. By the forces that set off that motion, the phonons' mean energy is 61 meV, and so the Huang–Rhys factor is 13. That makes the band 0.52 eV wide at half its height in the cold, and 0.58 eV at 300 K. The two states' parabolas cross 1.7 eV up, which is the classical barrier to capture without light. Any error in HSE06's gap passes into these energies. This capture is at the level (0/−1), 0.48 eV above the valence-band top and 3.16 eV below the conduction-band bottom. That isn't among the levels above, since the state at a charge of 0 misses being stable by 0.33 eV where it comes nearest. In that state the hole traps itself. 25% of its orbital is on one Bi, with 54% in all on five O nearby. The Bi's 6 bonds to O, of 2.15 to 2.58 Å, shorten by between 0.05 and 0.16 Å.", "These further numbers aren't settled. States at a charge of +3 and +2 aren't counted, since this method can't put a further, loosely held hole on the same footing as the trapped first one. With the Fermi level at (+1/−1), the uncounted state at a charge of +3 lies 0.49 eV below the two that cross there. That leaves the list of stable charges and the level (+1/−1) unsettled.", "These numbers aren't settled, and are only for information. Counted from the valence-band top, the runs put the level (+1/−1) at 0.81 eV.", "With the Fermi level at the valence-band top, the formation energy is 1.72 eV at a charge of 0. By these runs that charge is never stable.", "O₂ is taken as no richer than at 1000 K and 1 bar, and all else is at 0 K. With the Fermi level less than 1.44 eV below the conduction-band bottom its energy is below zero, so it would form until it had pushed the Fermi level back.", "With two or more holes, this defect may have a lower structure than the search found, since two O atoms can then bond, and not every pair was tried. So the values that this is likeliest to change aren't given, and the others are for the structures that were found.", "The remaining notes are on the crystal's structure and ground state.", "Without spin–orbit coupling, a wide gap in r²SCAN of an oxide of Bi is typically within about 10% of the measured edge of absorption."]}, "run_times": {"this_property": ["Our DFT code, r²SCAN single point (28 atoms, 36 k-points): 16 s on 4 vCPUs (Intel Xeon 6975P-C).", "Our DFT code, HSE06 single point (28 atoms, 36 k-points): 2.2 min on 16 vCPUs (AMD EPYC).", "Our DFT code, HSE06 single point with band energies (28 atoms, 36 k-points, bands at 1 k-point): 3.3 min on 16 vCPUs (AMD EPYC).", "Our DFT code, r²SCAN single point with band energies (28 atoms, 72 k-points, bands at 4 k-points): 15 s on 16 vCPUs (AMD EPYC).", "Our DFT code, r²SCAN DFPT Γ-point phonons, permittivity and Born charges with their ground state (28 atoms, 48 k-points, further k-points of its own for the field's response): 3.0 min on 16 vCPUs (AMD EPYC).", "pydefect, finite-size charge corrections, 26 runs: 2 to 6 s each on 4 vCPUs (AMD EPYC), summing to 86 s.", "Our DFT code, r²SCAN single point, 7 runs (112 atoms, 1 k-point): from 46 s to 5.2 min (spin-polarised) on 4 vCPUs (Intel Xeon), summing to 20 min.", "Our DFT code, r²SCAN single point with band energies (28 atoms, 72 k-points, bands at 14 k-points): 2.4 min on 4 vCPUs (Intel Xeon).", "Its runs, timed or not, include those on the perfect crystal, and any on an element, but not those behind its hull of competing phases."]}}